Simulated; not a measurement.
{"formula": "BaRh5Si3", "space_group": "Cmcm", "property": "electric field gradients and quadrupole couplings", "method": {"name": "r²SCAN", "program": "dft", "known_error": "In our tests on 74 crystals, 83 quadrupole couplings of various elements lay typically 10% from the measured ones, and within 25% four times in five, though small ones can be far off."}, "notes": ["The gradients are for atoms at rest. Vzz is the tensor's principal value of largest size. A coupling is the size of eQVzz/h, for the isotope's tabulated quadrupole moment Q (Stone, IAEA, INDC(NDS)-0833, 2021). A site's number counts its element's sites in the structure's order."], "caution": "Some of these results are doubtful; see the notes after them.", "values": {"sites": {"Ba": {"Vzz_1e21_V_per_m2": 5.21, "asymmetry": 0.65, "Vzz_axis": "along a", "isotope": "137Ba", "quadrupole_coupling_size_MHz": 29.7, "highest_NQR_line_MHz": 15.9}, "Rh1": {"Vzz_1e21_V_per_m2": 4.47, "asymmetry": 0.92}, "Rh2": {"Vzz_1e21_V_per_m2": -5.9, "asymmetry": 0.2}, "Rh3": {"Vzz_1e21_V_per_m2": 7.15, "asymmetry": 0.68}, "Si1": {"Vzz_1e21_V_per_m2": 3.81, "asymmetry": 0.69}, "Si2": {"Vzz_1e21_V_per_m2": -2.6, "asymmetry": 0.34}}}, "structure": {"cell": {"a": 3.923, "b": 12.564, "c": 12.382}, "sites": [["Ba", "4c", 0, 0.1715, 0.25], ["Rh", "4a", 0, 0, 0], ["Rh", "8f", 0, 0.1984, 0.5659], ["Rh", "8f", 0, 0.4504, 0.1439], ["Si", "4c", 0, 0.9004, 0.25], ["Si", "8f", 0, 0.3811, 0.5315]], "relaxed_in": "r²SCAN", "starting_structure": "a calculated one from the Alexandria database"}, "ground_state": {"method": "r²SCAN", "program": "dft", "energy_above_hull_meV_per_atom": 94, "magnetic_order": "none"}, "notes_on_the_results": {"notes": ["At Rh1, Rh2, Rh3, Si1 and Si2, a coarser mesh of k-points may change the gradient by up to a quarter, or by 0.04 × 10²¹ V/m² where it is small.", "Where the asymmetry is near 1, Vzz's sign and axis say little."]}, "run_times": {"this_property": ["r²SCAN single point with electric field gradients, 2 runs (18 atoms): 33 s (324 k-points) and 40 s (640 k-points) on 16 vCPUs (Intel Xeon)."]}}